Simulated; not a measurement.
{"material": "amorphous Si₅₉Al₃₀Zr₁₁ oxide", "nominal_atomic_percent": {"Al": 10.53, "O": 64.91, "Si": 20.7, "Zr": 3.86}, "how_its_cells_were_made": "The learned potential PET-MAD-S 1.6 cooled 6 melts of about 99 atoms (starting temperature 3700 to 4400 K) at 80 to 98 K/ps, with its pressure corrected to DFT's, to 45% of their starting temperature, and then to 300 K in a few ps. VASP, in r²SCAN+rVV10 without spin, then relaxed each glass's atoms and volume at 0 K. Springs kept the hot anions from pairing. So fast a quench leaves more disorder than a real glass has, and the composition may really crystallise or unmix.", "cells": 6, "density": {"method": "The volume that VASP's r²SCAN+rVV10 gave after the learned potential's quench.", "known_error": "It was 4% from the measured density (root mean square) in 45 oxide glasses and dense films.", "caution": "Some of these results are doubtful; see the notes after them.", "g_per_cm3": 2.75, "notes_on_the_results": {"caution": ["In cell 1, 6.8% of the volume lies over 2.2 Å from any atom, where another cell of this glass has 1%. Such holes can put the density, the conductivity and the dielectric constants far under a dense film's."]}}, "thermal_conductivity": {"method": "Calculated by the harmonic theory of Allen and Feldman, in r²SCAN+rVV10 without spin, by our plane-wave PAW DFT code. That relaxed each cell's atoms again at its volume, to 0.003 eV/Å, and found its force constants by perturbation theory, at 500 eV and Γ. They were interpolated to 4×4×4 wavevectors, with the long-ranged forces of the Born charges. A mode's diffusivity sums its couplings to the others by the heat flux, and we gave that sum's delta function a Gaussian's standard deviation of 1.4 to 1.5 meV, which is four spacings of the lower half of the modes. The modes have Bose–Einstein statistics, and the structure is frozen at every temperature. Anharmonicity, the long free paths of sound waves, any electrons' heat and a film's interfaces are left out.", "known_error": "It usually reads low, and it failed its check on films. For about 55 bulk oxide glasses at room temperature, it gave a median 0.8 of the measured value, and 0.65 to 1.1 for eight in ten. About a quarter of those were measured as diffusivities, which we multiplied by our own heat capacities. For 19 oxide and nitride films the median was 0.8 too, but that range was 0.5 to 1.6, and it predicted the changes between one laboratory's films no better than assuming none. In–Zn and In–Ga–Zn oxides read 0.45 to 0.75, and no oxide of Hf or Zr could be checked. Other temperatures are nearly unchecked, and the cold values can be much lower still, as Si₃N₄'s was at 100 K.", "numerical_tests": "In tests on three to fourteen oxide cells each, other k-points, a higher cutoff or HSE06 moved the value at 300 K by under 2%. Twice the atoms moved Al₂O₃'s by 2%, and SiO₂'s by −1 ± 8%. VASP's force constants, with our own sum, agreed within 3% in two cells.", "cautions": ["Some of these results are doubtful; see the notes after them."], "at_300_k_w_per_m_k": 0.83, "its_standard_error_over_the_cells": 0.03, "by_cell_at_300_k_w_per_m_k": {"1": 0.75, "2": 0.806, "3": 0.801, "4": 0.937, "5": 0.819, "6": 0.866}, "thermal_diffusivity_at_300_k_mm2_per_s": 0.438, "by_temperature_w_per_m_k": {"100 K": 0.404, "150 K": 0.567, "200 K": 0.682, "250 K": 0.766, "300 K": 0.83, "400 K": 0.917, "500 K": 0.971, "600 K": 1.01}, "notes_on_the_results": {"cautions": ["In cell 1, some interpolated modes away from Γ are imaginary, and are left out.", "In cell 1, halving or doubling the Gaussian changes the value at 100 K by 13%."]}}, "minimum_thermal_conductivity": {"method": "Cahill and Pohl's formula, for comparison, with the speeds of sound from Voigt's averages of VASP's r²SCAN+rVV10 elastic constants. For those a learned potential proposed how the ions follow a strain.", "known_error": "For about 75 oxides and nitrides, the value at 300 K was a median 1.0 times the measured one, and 0.7 to 1.6 for eight in ten. Such cells' Young's moduli average about a fifth under the measured ones, so the speeds are probably a tenth low.", "longitudinal_and_transverse_speeds_km_per_s": [5.8, 3.31], "at_300_k_w_per_m_k": 1.0, "at_high_temperature_w_per_m_k": 1.2}, "thermodynamics": {"method": "Our harmonic sums over the same r²SCAN+rVV10 modes of our DFT code, at constant volume.", "known_error": "They weren't checked against measurements. They leave out anharmonicity, expansion, the glass transition and the configurational entropy.", "heat_capacity_j_per_g_k": {"100 K": 0.242, "150 K": 0.385, "200 K": 0.505, "250 K": 0.605, "300 K": 0.688, "400 K": 0.809, "500 K": 0.89, "600 K": 0.943}, "vibrational_entropy_at_300_k_j_per_k_and_mole_of_atoms": 14.6, "zero_point_energy_mev_per_atom": 96.8}, "vibrations": {"method": "Our sums over the same harmonic r²SCAN+rVV10 modes and Allen–Feldman diffusivities of our DFT code, with the cells pooled. A participation ratio is 1 where all atoms share a mode's energy equally.", "known_error": "They weren't checked against measurements. In four cells of various glasses, VASP's wavenumbers agreed within about 5 cm⁻¹ (root mean square). So small a cell describes the lowest band poorly, and overstates a localised mode's participation ratio.", "columns": ["per cent of the modes", "their mean diffusivity in mm²/s", "per cent of the conductivity at 300 K", "their mean participation ratio at Γ", "per cent of the infrared intensity at Γ, by the Born charges of every cell"], "by_wavenumber_per_cm": {"0 to 100": [5.3, 0.88, 17.0, 0.39, 0.3], "100 to 200": [12.6, 0.605, 26.7, 0.45, 1.2], "200 to 300": [13.6, 0.474, 21.0, 0.45, 2.7], "300 to 400": [13.2, 0.395, 15.2, 0.46, 6.2], "400 to 500": [11.1, 0.295, 8.3, 0.43, 9.0], "500 to 600": [7.2, 0.236, 3.7, 0.32, 6.9], "600 to 700": [7.0, 0.246, 3.0, 0.29, 7.6], "700 to 800": [7.1, 0.227, 2.2, 0.27, 9.7], "800 to 900": [5.7, 0.153, 0.9, 0.18, 10.8], "900 to 1000": [4.7, 0.129, 0.5, 0.11, 13.1], "1000 to 1100": [7.0, 0.202, 0.9, 0.17, 20.8], "1100 to 1200": [4.6, 0.249, 0.5, 0.13, 10.2], "1200 to 1300": [0.9, 0.187, 0.1, 0.05, 1.5]}}, "dielectric_response": {"method": "Perturbation theory in r²SCAN+rVV10 by our DFT code, on a shifted 2×2×2 mesh, with the ions' part from the harmonic modes at Γ. One soft mode can dominate that part in a cell, so these are medians over every cell.", "known_error": "These weren't themselves checked against measurements. In 356 oxide cells both constants were a median 2% above those of a method in VASP, whose static constant erred by about 25% against measured oxides. That one was 1.6 to 1.8 times too high for five of nine films with much La or Zr, and only 0.4 to 0.6 of the four highest measured constants, those of Nb₂O₅, SrTa₂O₆, LaLuO₃ and a bismuth borate.", "electronic_dielectric_constant": 2.49, "static_dielectric_constant": 5.99, "mean_born_charges_e": {"Al": 2.73, "O": -1.73, "Si": 3.23, "Zr": 4.26}}, "run_times": ["r²SCAN+rVV10 relaxation, perturbation theory with a field and Allen–Feldman sums in our DFT code, 6 runs (97 to 102 atoms): 292 to 445 s each on 16 vCPUs (AMD EPYC)."]}